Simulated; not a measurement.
{"step": "Al(C2H5)3Cl* → Al(C2H5)3* + Cl*", "face": "Al₃Sc(111)", "about": "Part of a network of reactions for the thermal atomic layer deposition of Al3Sc on itself. The slab was cut from the crystal at rev-vdW-DF2's lattice (a = 4.094 Å), and is 7.3 Å thick, with its lowest 50% of atoms held and Al and Sc outermost. In rev-vdW-DF2 it had the lowest surface energy of 9 endings of 5 low-index faces that aren't polar, each in its smallest cell, at chemical potentials midway between those of the film's equilibria with its two neighbouring solids. In rev-vdW-DF2's tests of this slab with Cl, CO and an adatom, a finer k-mesh than the energies' moved an energy of adsorption by up to 0.03 eV (2.3%), a wider cell (where the site was the same) by 0.04 eV (2.8%), and more held layers by 0.11 eV (7.6%), where the percentages are of those energies' mean size.", "method": "Plane-wave PAW DFT in our DFT code. rev-vdW-DF2 made the structures and vibrations, from starts that learned potentials proposed, and r²SCAN+rVV10, optB88-vdW and RPBE are single points on those structures. optB88-vdW is close kin to rev-vdW-DF2, so their agreement shows little, and RPBE has no dispersion, so it binds large fragments too weakly. A star marks what is adsorbed. Each fragment is alone in its cell on a clean face, where a film that grows is crowded and rough. Energies are electronic, with no zero-point energy unless they say so. The slab is Al48Sc16, with its lowest 32 atoms held, in a cell of 1.16 nm² by 27.5 Å, with a dipole correction. Its k-mesh is 2×2 shifted for structures and 3×3 shifted for energies, which are extrapolated from a Gaussian smearing of 0.2 eV. Each energy had a search for lower electronic states. rev-vdW-DF2's also tested for a magnet, and the other methods have spin only where it found one. Wavenumbers are with the slab held still, so by the reduced mass the stretch of a bond to one of its atoms is too low, by up to about half where that atom is much the lighter. Reactants and products are each at their lowest found, and apart, from runs that aren't among those timed here. For a metal complex that any cycle doses, a whole silane, H2, O2, O3 and N2O, that is only among the forms in which it lands from the gas. Atoms count as bonded within 1.22 times the sum of their covalent radii plus 0.1 Å, and hollows of different stacking aren't told apart.", "search": "The learned potential PET-MAD began 18 scans and 40 guesses with the bonds half made, and refined the lowest, which it also tried at 24 other places. Another learned potential climbed from 32 copies of the lowest tops. DFT tried 4 of the lowest paths, and a lower one may exist. Moves between sites and conformers are taken to be faster than the step. One calculator jumped between all these structures, which is the likely cause of any warning on its trajectory's energy.", "known_errors": ["Against 15 barriers of small molecules on Ru, Rh, Ir and NiAl, derived from measurements (three are those of functionals that match molecular beams, one of them RPBE), the mean absolute error was 0.41 eV (46% of the mean size) in rev-vdW-DF2, 0.50 (55%) in r²SCAN+rVV10, 0.35 (39%) in optB88-vdW and 0.16 (18%) in RPBE. On average rev-vdW-DF2 put the 7 from the gas 0.56 eV (77%) too low, the 5 splittings on the surface 0.29 eV (31%) too low and the 3 recombinations 0.28 eV (22%) too high. In rev-vdW-DF2, 29 differences between them of over 0.2 eV (0.87 on average) were 58% off, and 86% had the right sign. So rev-vdW-DF2 missed our pass mark (0.2 eV and 25%, with differences under 50% off and 85% right in sign). RPBE met it. Trends between faces are barely tested. No measured case had a halogen, a precursor or a large ligand, or was on Mo or a silicide.", "In all 26 whole reactions that were checked against tabulated enthalpies (of metal halides, carbonyls and RuO₄), all four methods put the way from the gaseous precursor to the film too far uphill, by a mean 1.6 to 1.9 eV a molecule (47% to 57% of the mean size). Their spread doesn't show this error, and how it's shared among the steps is unknown.", "A random 162 steps were searched again on PET-MAD alone, about three times as hard and from another seed. In rev-vdW-DF2 its top was over 0.1 eV lower (about 14% of a typical barrier) in 24, and that much higher in 11. Only 10 of the lower ones were converged saddles that lead to the products, and those were at most 0.5 eV lower.", "As a test of the program alone, VASP made r²SCAN+rVV10 single points on the same structures for 1099 steps of smaller fragments without spin. Its barriers differed from our DFT code's by a mean 0.004 eV (0.6% of their mean size), and by at most 0.03."], "outcome": "The top is a saddle that was converged on DFT's forces, with a negative curvature along its mode. DFT relaxations from its two sides gave the structures before and after it. Those could stop at 0.05 eV/Å, so either may be a shelf and no true minimum.", "top_above_the_reactants_eV": {"rev-vdW-DF2": 0.15, "r²SCAN+rVV10": 0.15, "optB88-vdW": 0.17, "RPBE": 0.19, "range": "0.04 eV, 24% of their mean size (0.02 eV without RPBE)"}, "reaction_energy_eV": {"rev-vdW-DF2": -0.47, "r²SCAN+rVV10": -0.5, "optB88-vdW": -0.4, "RPBE": -0.2, "range": "0.30 eV, 76% of their mean size (0.10 eV without RPBE)", "signs": "agree"}, "rates": {"about": "By transition-state theory, at kT/h over the highest in free energy of the top and the two sides, with no tunnelling, diffusion or count of equivalent paths. Where two fragments meet, a constant is per site, and is to be multiplied by both coverages. The adsorbate's atoms vibrate harmonically on a rigid slab, with imaginary modes and those under 50 cm⁻¹ raised to that, which understates the entropy of what is loosely bound.", "°C": [200, 300, 400], "forward": {"rev-vdW-DF2_zero_point_change_to_the_top_eV": -0.02, "rev-vdW-DF2_prefactor_over_the_top_at_300_°C_per_s": "1.3e+12", "log10_rate_constant_per_s": {"rev-vdW-DF2": [10.7, 10.9, 11.1], "r²SCAN+rVV10": [10.6, 10.9, 11.1], "optB88-vdW": [10.4, 10.7, 10.9], "RPBE": [10.3, 10.6, 10.8], "range": [0.4, 0.3, 0.3], "range_without_RPBE": [0.3, 0.2, 0.2]}}, "backward": {"rev-vdW-DF2_zero_point_change_to_the_top_eV": 0.02, "rev-vdW-DF2_prefactor_over_the_top_at_300_°C_per_s": "4.9e+12", "log10_rate_constant_per_s": {"rev-vdW-DF2": [5.9, 7.1, 7.9], "r²SCAN+rVV10": [5.5, 6.8, 7.7], "optB88-vdW": [6.4, 7.5, 8.3], "RPBE": [8.4, 9.1, 9.7], "range": [2.9, 2.3, 2.0], "range_without_RPBE": [0.9, 0.7, 0.6]}}}, "in_rev-vdW-DF2": {"apart": {"Al(C2H5)3Cl*": "C to 1 Sc; H to 1 Sc; Cl to 1 Al and 1 Sc", "Al(C2H5)3*": "Al to 2 Al and 1 Sc; C to 1 Sc; H to 1 Sc", "Cl*": "Cl to 1 Al and 1 Sc"}, "along_the_path": {"before": {"eV_against_the_top_on_the_structures_mesh": -0.11, "parting_Al1–Cl23_Å": 2.69, "bonded": "Cl to 1 Al and 1 Sc"}, "top": {"eV_against_the_top_on_the_structures_mesh": 0.0, "parting_Al1–Cl23_Å": 3.88, "bonded": "Cl to 2 Al and 1 Sc"}, "after": {"eV_against_the_top_on_the_structures_mesh": -0.02, "parting_Al1–Cl23_Å": 4.3, "bonded": "H to 1 Sc; Cl to 1 Al and 1 Sc"}}, "at_the_top": {"bonds_to_the_slab_Å": {"Cl23–Sc(s)": [2.52], "Cl23–Al(s)": [2.64, 2.7]}, "own_bonds_Å": {"Al1–C2": 1.99, "C2–C5": 1.53, "Al1–C9": 1.99, "C9–C12": 1.53, "Al1–C16": 1.97, "C16–C19": 1.54}, "bader_charge_e": -0.98, "bader_charges_e": {"Al1": 2.21, "C2": -0.67, "C5": 0.01, "C9": -0.66, "C12": -0.02, "C16": -0.67, "C19": 0.04, "Cl23": -0.82}, "work_function_eV": {"clean": 4.43, "with_it": 4.08}, "d_band_centre_of_the_bonded_atoms_when_clean_eV": 1.95, "largest_move_of_a_slab_atom_Å": 0.17, "wavenumbers_cm-1": "23i 35 40 53 57 64 74 97 101 107 111 125 150 159 183 208 223 257 280 292 327 455 499 520 602 615 637 865 873 899 930 937 946 985 991 1009 1164 1173 1179 1186 1194 1213 1314 1325 1365 1376 1380 1391 1421 1430 1446 1455 1458 1477 2743 2777 2848 2872 2883 2883 2907 2922 2924 2927 2942 2974 2977 2978 2988", "structure_Å": "Al1 0.00 0.00 3.86; C2 -0.80 -1.77 3.45; H3 -1.60 -1.67 2.70; H4 -1.33 -2.08 4.38; C5 0.16 -2.90 3.05; H6 0.78 -2.60 2.17; H7 0.90 -3.12 3.83; H8 -0.36 -3.84 2.81; C9 -0.99 1.69 3.49; H10 -1.08 2.24 4.45; H11 -0.32 2.32 2.88; C12 -2.36 1.58 2.82; H13 -2.71 2.54 2.40; H14 -2.35 0.79 2.02; H15 -3.15 1.24 3.51; C16 1.63 0.11 4.97; H17 1.33 -0.27 5.97; H18 2.38 -0.61 4.61; C19 2.25 1.51 5.12; H20 2.59 1.91 4.15; H21 3.12 1.52 5.79; H22 1.52 2.24 5.52; Cl23 3.31 0.10 1.85; Sc(s) 3.29 1.71 -0.08; Al(s) 1.73 -0.81 -0.13; Al(s) 4.84 -0.82 -0.10"}}, "run_times": ["a search for a fragment's poses with the learned potential PET-MAD (87 atoms): 1,037 s on 16 vCPUs (Intel Xeon).", "a search for a step's saddles with the learned potential PET-MAD (87 atoms): 1,084 s on 16 vCPUs (AMD EPYC).", "rev-vdW-DF2 search for a saddle and its ends in our DFT code, with the learned potential PET-MAD choosing the steps, 2 runs (87 atoms): 510 to 829 s each on 16 vCPUs (Intel Xeon).", "rev-vdW-DF2 relaxation of a slab in our DFT code (64 atoms): 17 s on 16 vCPUs (AMD EPYC).", "rev-vdW-DF2 single point on a slab in our DFT code, with a search for lower electronic states, 3 runs (64 to 87 atoms): 16 to 162 s each on 16 vCPUs (AMD EPYC).", "r²SCAN+rVV10 single point on a slab in our DFT code, with a search for lower electronic states, 2 runs (64 to 87 atoms): 87 to 97 s each on 16 vCPUs (AMD EPYC).", "optB88-vdW single point on a slab in our DFT code, with a search for lower electronic states, 2 runs (64 to 87 atoms): 23 to 142 s each on 16 vCPUs (AMD EPYC, Intel Xeon).", "RPBE single point on a slab in our DFT code, with a search for lower electronic states, 2 runs (64 to 87 atoms): 19 to 58 s each on 16 vCPUs (AMD EPYC, Intel Xeon).", "searches for saddles and their ends with a learned potential, and not DFT (87 atoms): 17 s on one shared H100.", "rev-vdW-DF2 force constants of an adsorbate by finite differences in our DFT code, 4 runs (87 atoms): 287 to 954 s each on 16 vCPUs (AMD EPYC, Intel Xeon)."]}